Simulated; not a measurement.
{"formula": "CeB6", "space_group": "Pm-3m", "property": "a calculation that gave no result", "of": "the elastic constants, and the bulk, shear and Young's moduli, in a hybrid", "method": {"name": "small strains in a hybrid, starting from the crystal as relaxed in B3LYP", "program": "dft", "in_general": "The crystal is strained slightly along each independent direction, in the hybrid that relaxed it and its own magnetic order. Each cell's atoms are relaxed on a coarse k-mesh, and r²SCAN's change of stress on a fine one corrects for that, except in a magnetic or correlated insulator, or where a strain nearly closes r²SCAN's gap. The moduli are Hill's means at 0 K. The DFT code relaxes the crystal and each strained cell's atoms, and gives the stresses. Our own scripts combine them and fit the constants."}, "notes": ["Its times may leave out other runs that it had begun."], "structure": {"cell": {"a": 4.149}, "sites": [["Ce", "1a", 0, 0, 0], ["B", "6f", 0.2004, 0.5, 0.5]], "relaxed_in": "B3LYP", "starting_structure": "a measured one from the Crystallography Open Database"}, "notes_on_the_results": {"notes": ["The electrons did not reach self-consistency."]}, "run_times": {"this_calculation": ["r²SCAN relaxation in a fixed cell for the elastic constants, 5 runs (14 atoms, 1,400 k-points, spin-polarised): from 2.4 min (3 steps) to 10 min (6 steps) on 16 vCPUs (AMD EPYC), summing to 25 min.", "r²SCAN relaxation in a fixed cell for the elastic constants, with its SCF unconverged, 7 runs (14 atoms, 1,400 k-points, spin-polarised): 4.8 to 19 min each on 16 vCPUs, summing to 64 min.", "B3LYP relaxation in a fixed cell for the elastic constants (14 atoms, 108 k-points, spin-polarised, 4 steps): 2.7 min on 16 vCPUs (AMD EPYC).", "B3LYP relaxation in a fixed cell for the elastic constants, with its SCF unconverged, 2 runs (14 atoms, 108 k-points, spin-polarised): 1.8 to 2.4 min each on 16 vCPUs (AMD EPYC).", "Together these used 26 vCPU-hours."]}}